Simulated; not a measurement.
{"formula": "LaAgAsO", "space_group": "P4/nmm", "property": "relaxed structure and formation energy", "method": {"name": "r²SCAN", "program": "dft", "known_error": "On compounds other than oxides and halides in our tests, it missed measured formation enthalpies by 0.06 eV per atom and volumes by 1.6% on average. Its competing phases and elements may have used any of our builds. Put on one zero, their energies agreed within 0.13 meV per atom in nine of ten, but about one magnetic run in fifty ended in another state."}, "notes": ["A learned potential took the relaxation's first steps, and DFT finished it. No distortion of lower symmetry was looked for, except any that an order of spins or orbitals brings, so the crystal may be unstable against one.", "The hull is built from a list of measured and predicted phases of these elements, in the same method. Most of those were relaxed by a learned potential and then loosely by DFT, which in a few left the potential's cell as it was.", "In our tests the cohesive energies of 22 transition metals missed by 0.4 eV per atom on average, and a compound carries its elements' errors in proportion.", "The states at the Fermi level are averaged over about 0.1 eV.", "The formation energy is relative to double hcp La, fcc Ag, black As (not its usual form) and O₂ molecules.", "Our list of phases has no other structure of this formula, so none was compared."], "values": {"formation_energy_eV_per_atom": -1.83, "energy_above_hull_meV_per_atom": 70, "cohesive_energy_eV_per_atom": 4.96, "band_gap_eV": 0.0, "states_at_fermi_level_per_eV_per_atom": 0.55, "unenhanced_sommerfeld_coefficient_mJ_per_K2_per_mol_of_atoms": 1.31, "density_g_per_cm3": 7.07, "volume_Å3_per_atom": 19.82, "magnetic_order": "none", "dimensions_of_bonding": 3, "is_polar": false, "nearest_neighbours_Å": {"La–O": 2.39, "Ag–As": 2.66}, "neighbours": {"La": "4 O at 2.39 Å and 4 As at 3.42 Å [1 more As at 4.13 Å]", "Ag": "4 As at 2.66 Å and 4 Ag at 2.94 Å [AgAs₄ tetrahedron, angles 103 to 113°]", "As": "4 Ag at 2.66 Å and 4 La at 3.42 Å", "O": "4 La at 2.39 Å"}, "shortest_distances_of_other_pairs_Å": {"La–La": 3.78, "La–Ag": 4.0}, "lowest_mixture_of_other_formulas": [{"formula": "LaAsO", "space_group": "Cmcm", "share_of_atoms": 0.75, "formation_energy_eV_per_atom": -2.534, "structure_is_from": "Alexandria"}, {"formula": "Ag", "share_of_atoms": 0.25}], "energy_above_that_mixture_meV_per_atom": 70}, "structure": {"origin_choice": 2, "cell": {"a": 4.151, "c": 9.203}, "sites": [["La", "2c", 0.25, 0.25, 0.3709], ["Ag", "2a", 0.75, 0.25, 0], ["As", "2c", 0.25, 0.25, 0.8194], ["O", "2b", 0.75, 0.25, 0.5]], "relaxed_in": "r²SCAN", "before_relaxation": {"source": "a calculated one from the Alexandria database", "space_group": "P4/nmm", "origin_choice": 2, "cell": {"a": 4.192, "c": 9.13}, "sites": [["La", "2c", 0.25, 0.25, 0.3716], ["Ag", "2a", 0.75, 0.25, 0], ["As", "2c", 0.25, 0.25, 0.8173], ["O", "2b", 0.75, 0.25, 0.5]]}}, "notes_on_the_results": {"notes": ["Through its 4 As and 4 O, La shares faces with 4 La, edges with 4 La and 4 Ag, and corners with 4 La and 8 Ag. Through its 4 As, Ag shares edges with 4 La and 4 Ag, and corners with 8 La and 4 Ag (Ag–As–Ag 103°).", "No lower state came from starting with parallel or opposed spins."]}, "run_times": {"relaxation_and_ground_state": ["The learned potential PET-MAD, first guess at the structure, which DFT may not use (8 atoms): 12 s on 4 vCPUs (Intel Xeon).", "r²SCAN single point, 10 runs: from 4 s (8 atoms, 196 k-points, light settings) to 33 s (16 atoms, 98 k-points, spin-polarised, light settings) on 4 vCPUs (AMD EPYC), summing to 2.1 min.", "r²SCAN single point, 2 runs (16 atoms, 108 k-points, spin-polarised, light settings): 8 to 28 s each on 16 vCPUs.", "r²SCAN relaxation (8 atoms, 256 k-points, 5 steps): 12 s on 4 vCPUs (AMD EPYC).", "r²SCAN single point with band energies (8 atoms, 294 k-points, bands at 144 k-points): 16 s on 4 vCPUs (AMD EPYC).", "Together these used 21 vCPU-minutes."]}}